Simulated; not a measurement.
{"formula": "UPu2S6", "space_group": "Immm", "property": "vacancy", "of": {"defect": "U vacancy", "charge": 0}, "method": {"name": "r²SCAN supercell, relaxed in a fixed cell", "program": "dft", "known_error": "In 25 pure metals the vacancy's energy was 0.3 eV from the measured one on average and up to 1.1 eV off; no alloy or metallic compound was checked, and of magnetic compounds only two oxides, whose O vacancies were 0.3 and 0.9 eV too high."}, "notes": ["The values leave out spin–orbit coupling.", "The remaining notes are on the crystal's structure and ground state.", "A partly filled 5f shell has several states in r²SCAN, and a calculation can end in one that is up to 0.1 eV per atom above the lowest, with another gap and another ranking of the magnetic orders.", "The ground state's moments on uranium and plutonium are the spins alone, without the orbital moments that spin–orbit coupling brings. The real moments on uranium and plutonium, and their order, may be quite different, or they may vanish.", "r²SCAN puts the filled 5f levels of uranium and plutonium too high and the empty ones too low, which can close a gap, and then makes its magnetic order unreliable.", "r²SCAN can give a metal moments that are too large, or that the real one lacks, and can choose the wrong order."], "caution": "The crystal's structure or ground state is in some doubt; see the notes after the results.", "structure": {"cell": {"a": 4.611, "b": 6.561, "c": 13.506}, "sites": [["U", "2a", 0, 0, 0], ["Pu", "4i", 0, 0, 0.333], ["S", "4h", 0, 0.2591, 0.5], ["S", "8l", 0, 0.2522, 0.1658]], "relaxed_in": "r²SCAN", "starting_structure": "a calculated one from the Alexandria database"}, "values": {"formation_energy_with_its_atom_put_in_its_element_eV": null, "element_as": null, "change_of_net_moment_muB": null}, "ground_state": {"method": "r²SCAN", "program": "dft", "energy_above_hull_meV_per_atom": 9, "magnetic_order": "ferromagnetic", "kind_of_order_is_decided_in_this_method": false}, "notes_on_the_results": {"notes": ["Its energy isn't settled. Its run on the final, finer k-points didn't finish, which leaves only its energy on the relaxation's. In a supercell of 54 atoms that repeats every 10.2 Å, the calculation gave 8.08 eV for the vacancy, against α-U (space group Cmcm). Relaxed again without the vacancy, the supercell stays 0.06 eV above the undistorted crystal, so the vacancy is set against the undistorted one, with only 0.05 eV taken off for that. The cell's net moment changed by −4.00 μB. A lone vacancy's energy in this crystal may be very different, so nothing here counts as a value. A learned potential (PET-OMat) gave DFT its first guess.", "The remaining notes are on the crystal's structure and ground state.", "The magnetic order is undecided, since an order that lay near or below parallel spins in rougher runs has no final run on this structure.", "Spin–orbit coupling takes the ground state's density of states at the Fermi level from 0.36 to 0.57 per eV per atom. So large a change may come from a sharp peak, and is then unreliable."]}, "run_times": {"this_property": ["The learned potential PET-OMat, relaxations of a supercell with a vacancy (53 atoms, 1 defect position): 42 s on 16 vCPUs (AMD EPYC).", "r²SCAN relaxation in a fixed cell, with its SCF unconverged, 3 runs (12 k-points, spin-polarised): from 3.9 min (53 atoms) to 12 min (54 atoms) on 16 vCPUs, summing to 24 min.", "r²SCAN relaxation in a fixed cell, 3 runs (12 k-points, spin-polarised): from 73 min (53 atoms, 4 steps) to 3.2 h (53 atoms, 8 steps) on 32 vCPUs (Intel Xeon), summing to 6.9 h.", "r²SCAN single point, with its SCF unconverged, 3 runs (spin-polarised): from 16 min (54 atoms, 12 k-points) to 3.6 h (53 atoms, 12 k-points) on 16 vCPUs (Intel Xeon), summing to 4.7 h.", "r²SCAN single point, with its SCF unconverged, 2 runs (53 atoms, 144 k-points, spin-polarised): 2.6 to 3.5 h each on 32 vCPUs (Intel Xeon).", "r²SCAN single point, 3 runs (spin-polarised): from 59 min (18 atoms, 432 k-points) to 86 min (54 atoms, 12 k-points) on 32 vCPUs, summing to 3.7 h.", "r²SCAN single point (18 atoms, 36 k-points, spin-polarised): 7.0 min on 16 vCPUs (Intel Xeon).", "r²SCAN single point, out of memory (53 atoms, 144 k-points, spin-polarised): 4 s on 32 vCPUs (Intel Xeon).", "Together these used 620 vCPU-hours.", "Its runs, timed or not, include those on the perfect crystal, but not any shared ones behind its element's energy."]}}